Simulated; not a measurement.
{"formula": "Cu2HgSnS4", "space_group": "I-42m", "property": "core-level shift in X-ray photoemission", "of": {"line": "Sn 3d", "reference": "white tin, in space group 141"}, "method": {"name": "r²SCAN without spin–orbit coupling, with a core electron taken out of one atom in a supercell of 64 atoms, and the valence electrons relaxed (ΔSCF). Our own script subtracts the reference crystal's result", "program": "VASP 6.6.1", "known_error": "In our tests on 43 lines of metals it missed the measured shifts by 0.3 eV on average, and Pd's and Pt's in intermetallics were about 0.6 too high."}, "notes": ["A positive shift is a higher binding energy than the reference's. The initial-state part is from the level's depth in the ground state, and the screening part is positive where the hole is screened less well than in the reference. Satellites, vibrations and surfaces are left out.", "The level's depth is from the crystal's own cell, and the screening part from two runs of the supercell with the same settings, with the hole and without. There the hole's atom is a species of its own, and the others may have softer PAW files.", "The reference was calculated at its measured structure.", "The remaining notes are on the crystal's structure and ground state.", "r²SCAN puts Cu's and Ag's filled d levels too high, so such a compound's gap is typically 0.6 to 1.1 eV too narrow, and can close."], "caution": "Some of these results are doubtful; see the notes after them.", "structure": {"cell": {"a": 5.587, "c": 10.931}, "sites": [["Cu", "4d", 0, 0.5, 0.25], ["Hg", "2a", 0, 0, 0], ["Sn", "2b", 0, 0, 0.5], ["S", "8i", 0.2399, 0.2399, 0.3588]], "relaxed_in": "r²SCAN", "starting_structure": "a calculated one from the Materials Project"}, "values": {"binding_energy_from_the_fermi_level_eV": 486.17, "binding_energy_shift_eV": 1.27, "initial_state_part_eV": 0.83, "screening_part_eV": 0.44, "counted_from": "the Fermi level", "reference_counted_from": "the Fermi level"}, "ground_state": {"method": "r²SCAN", "program": "our DFT code", "energy_above_hull_meV_per_atom": 6, "magnetic_order": "none"}, "notes_on_the_results": {"notes": ["The crystal has too few states at the Fermi level to take the hole's electron, so the supercell is left charged, with no correction for that. The energies may be too low by 0.1 to 0.3 eV."]}, "run_times": {"this_property": ["VASP, r²SCAN ground state with its core levels, 2 runs: 51 s (2 atoms, 4,320 k-points) and 95 s (8 atoms, 600 k-points) on 16 vCPUs.", "VASP, r²SCAN ΔSCF core-level binding energy from a ground state and a core-hole run, 3 runs: from 2.8 min (32 atoms, 3×3×3 k-mesh) to 12 min (64 atoms, 16 k-points) on 16 vCPUs, summing to 20 min.", "Together these used 6.0 vCPU-hours.", "Its runs, timed or not, include those on its reference."]}}